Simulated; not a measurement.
{"formula": "BaSrNi4V4O16", "space_group": "I-4c2", "property": "band gap", "method": {"name": "HSE06, without phonons or spin–orbit coupling", "program": "dft", "known_error": "In our tests on 44 magnetic insulators of 3d metals, HSE06 missed the measured gap, mostly an edge of absorption, by 0.7 eV on average, and was usually too wide."}, "notes": ["HSE06's band edges were sought on its k-mesh, at points where the ground state's bands lie at or near their edges, and where its own levels pointed to a narrower gap. So a place that symmetry doesn't fix is usually taken from those bands, and is only rough.", "Excitations within a partly filled d shell can absorb light far below this gap.", "Coordinates of k are in the reciprocal axes of the conventional cell.", "The remaining notes are on the crystal's structure and ground state.", "r²SCAN+U can choose the wrong magnetic order, or give one to a crystal that really has none."], "values": {"band_gap_eV": 4.33, "gap_type": "indirect, but nearly direct", "valence_top_at": "zone-boundary point k = (0.5, 0.5, 0)", "conduction_bottom_at": "near k = (0.18, 0.18, 0)", "least_direct_gap_eV": 4.34, "least_direct_gap_at": "Γ", "sizes_of_the_largest_moments_within_atomic_spheres_μB": {"Ni": 1.7}}, "structure": {"cell": {"a": 12.274, "c": 8.327}, "sites": [["Ba", "4b", 0, 0, 0], ["Sr", "4c", 0, 0.5, 0.25], ["Ni", "8e", 0.169, 0.169, 0.25], ["Ni", "8h", 0.168, 0.668, 0], ["V", "16i", 0.0798, 0.2524, 0.8744], ["O", "16i", 0.0023, 0.342, 0.472], ["O", "16i", 0.0029, 0.1645, 0.2748], ["O", "16i", 0.1592, 0.327, 0.7415], ["O", "16i", 0.1591, 0.1766, 0.0068]], "relaxed_in": "r²SCAN+U (U = 2.4 eV on Ni and 1 eV on V)", "starting_structure": "a calculated one from the Materials Project"}, "ground_state": {"method": "r²SCAN+U", "program": "dft", "energy_above_hull_meV_per_atom": 0, "band_gap_eV": 3.25, "magnetic_order": "antiferromagnetic"}, "notes_on_the_results": {"notes": ["At their nearest, the two edges' k-points lie 0.23 Å⁻¹ apart."]}, "run_times": {"this_property": ["HSE06 single point with band energies (52 atoms, 2×2×2 k-mesh, bands at 1 k-point, spin-polarised): 46 s on 32 vCPUs (AMD EPYC)."]}}